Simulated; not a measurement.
{"formula": "ZnC2S2O6F6", "space_group": "R-3", "property": "refractive index and optical absorption", "method": {"name": "r²SCAN+rVV10 by independent particles, moved to HSE06's gap, without excitons, local fields, phonons or spin–orbit coupling", "program": "dft", "known_error": "In our tests on 54 crystals with direct gaps over 1.2 eV, it missed the refractive index measured below the gap by 3% on average, while Abbe numbers were about a quarter too high, and absorption near the edge was often only half the measured."}, "notes": ["Local fields would lower the index and the absorption most for light polarised perpendicular to its layers. In our tests on four layered semiconductors, that index less the one within the layers was 0.2 to 0.6 too high, so a large birefringence may be half the real one, and a small one many times too small or of the wrong sign.", "The onsets share the error of HSE06's gap. In our tests on 19 crystals other than halides to which it gave over 6 eV, HSE06 missed the measured gap, mostly an edge of absorption, by 0.65 eV on average, and was usually too narrow.", "Coordinates of k are in the reciprocal axes of the conventional cell.", "The remaining notes are on the crystal's structure and ground state.", "The gap in r²SCAN+rVV10 is typically 20 to 30% too narrow, by our tests."], "structure": {"cell": {"a": 4.868, "c": 30.664}, "sites": [["Zn", "3a", 0, 0, 0], ["C", "6c", 0, 0, 0.2212], ["S", "6c", 0, 0, 0.2814], ["O", "18f", 0.0311, 0.39, 0.3738], ["F", "18f", 0.0212, 0.2675, 0.2068]], "relaxed_in": "r²SCAN+rVV10", "starting_structure": "a calculated one from the Materials Cloud three-dimensional crystals database, as copied in the data set Massive Atomic Diversity"}, "values": {"refractive_index_at_long_wavelengths": 1.54, "electronic_permittivity": 2.36, "refractive_index_at_589_nm": 1.55, "refractive_index_at_589_nm_by_polarisation": {"across c": 1.56, "along c": 1.51}, "birefringence_at_long_wavelengths": 0.048, "birefringence_at_589_nm": 0.049, "abbe_number": 81, "onset_of_direct_absorption_at_1_per_μm_eV": 8.38, "onset_above_band_gap_eV": 0.24, "onset_of_direct_absorption_at_10_per_μm_eV": 8.69, "direct_absorption_at_589_nm_per_μm": 0, "efficiency_of_an_ideal_solar_cell_0.5_μm_thick_by_direct_absorption_percent": 0.0}, "ground_state": {"method": "r²SCAN+rVV10", "program": "dft", "energy_above_hull_meV_per_atom": 127, "magnetic_order": "none"}, "notes_on_the_results": {"notes": ["Every transition is moved up by 1.43 eV, which makes the least direct gap 8.33 eV, as in HSE06. The band gap in HSE06 is 8.14 eV, and without phonons nothing is absorbed between the two.", "The transition across r²SCAN+rVV10's least direct gap, at the zone-boundary point k = (0, 0.5, 1), is forbidden or nearly so: its Kane energy 2|p|²/m is under 0.01 eV. The first transition at that point whose mean Kane energy is 1 eV or more lies 1.22 eV higher.", "Some polarisation reaches 1 per μm at 8.37 eV, and at 8.62 eV all of them do, a spread of 0.25 eV. By axis, it is first reached at 8.37 eV across c and 8.62 eV along c.", "Up to 15 eV, the mean ε₂, smoothed, has 5 peaks, of which the lowest in energy and the most prominent are 1.0 at 8.9 eV, 3.6 at 11.7 eV, 1.7 at 12.9 eV and 2.7 at 14.6 eV."]}, "run_times": {"this_property": ["HSE06 single point (17 atoms, 32 k-points): 8 s on 16 vCPUs (AMD EPYC).", "r²SCAN+rVV10 single point with independent-particle optics, 2 runs (17 atoms, 98 k-points): 14 s (1 k-point for the optics, 36 empty bands) and 82 s (54 empty bands) on 4 vCPUs (AMD EPYC).", "Together these used 8.5 vCPU-minutes."]}}